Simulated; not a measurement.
{"formula": "KNaS", "space_group": "Pnma", "property": "point defect", "of": {"defect": "Tb on Na's site"}, "method": {"name": "r²SCAN supercell at one k-point, searched from several starting structures in PBEsol, corrected for its size, and set against HSE06's band edges, with the 4f electrons of Tb held in the core, as many as Tb³⁺ has", "program": "VASP 6.6.1, with our DFT code for the band edges and the permittivity, and pydefect 0.10.1 for the correction", "known_error": "This sort of defect wasn't checked systematically, but donors' levels deeper than 0.1 eV were 0.4 eV from measured ones on average, and anion vacancies' 0.6 eV; any level at which the 4f shell of Tb gains or loses an electron is missing, and so is any charge that needs one; formation energies were 0.5 eV off for Schottky and Frenkel pairs, nearly all in halides, and a like calculation of neutral oxygen vacancies was 0.8 eV off."}, "notes": ["Charges from +2 to 0 were calculated, in a supercell of 48 atoms whose images lie 11.4 Å apart. There, at one mean-value k-point, away from Γ, VASP relaxed ten defect structures with PBEsol, and then, with r²SCAN, the best at each charge that the defect held. A relaxation stops, often at its first step in the second functional, once it is predicted to gain under 4 meV more in the first or 8 meV in the second, and that gain is counted. One that runs out of steps may have up to 50 meV left. The size correction (after Kumagai and Oba) uses a static permittivity of 7.4 to 8.1 by axis.", "Aligned by the mean electrostatic potential, HSE06's valence-band top lies 0.43 eV below r²SCAN's, and its conduction-band bottom 0.04 eV below r²SCAN's, whose gap is 3.23 eV with the supercell's settings. Unless it is said below, a deep level stays put while those edges move, so its depth changes by that edge's shift.", "The 4f electrons of Tb are held in the core, so any band edge, level or trapping that they would bring is left out.", "The remaining notes are on the crystal's structure and ground state.", "The gap in r²SCAN is typically 20 to 30% too narrow, by our tests."], "caution": "Some of these results are doubtful; see the notes after them.", "structure": {"cell": {"a": 7.783, "b": 4.632, "c": 8.297}, "sites": [["K", "4c", 0.0121, 0.25, 0.1845], ["Na", "4c", 0.146, 0.25, 0.5757], ["S", "4c", 0.282, 0.25, 0.8953]], "relaxed_in": "r²SCAN", "starting_structure": "a calculated one from the Materials Project"}, "values": {"host_band_gap_eV": 3.62, "stable_charges": [2, 1, 0], "further_charges_may_be_stable": true, "transition_levels": [{"charges": "+2/+1", "above_valence_band_eV": 2.66, "below_conduction_band_eV": 0.96, "kind": "electron localised at the defect"}, {"charges": "+1/0", "above_valence_band_eV": null, "below_conduction_band_eV": null}], "formation_energy_with_fermi_level_at_valence_band_top_eV": {"+2": -3.84, "+1": -1.18, "0": null}, "formation_energy_with_fermi_level_in_mid_gap_eV": -0.22, "growth_for_these_energies": {"favours_the_defect": "most", "chemical_potentials_from_elements_at_0_K_eV": {"Tb": -0.98, "Na": 0.0}, "in_equilibrium_with": ["elemental K", "solid KNa₂ from the Materials Project", "solid KTbS₂ from the Materials Project"]}, "unpaired_electrons_outside_4f_shells": {"+2": 0, "+1": 1}, "capture_of_a_carrier": {"charge_before": 1, "captures": "hole", "zero_phonon_line_eV": 2.66, "relaxation_energy_eV": 0.71, "mean_phonon_energy_meV": 26, "huang_rhys_factor": 27.3, "classical_barrier_to_nonradiative_capture_eV": 1.35, "emission_peak_if_radiative_eV": 1.95, "emission_width_at_300_K_eV": 0.47}}, "ground_state": {"method": "r²SCAN", "program": "our DFT code", "energy_above_hull_meV_per_atom": 0, "magnetic_order": "none"}, "notes_on_the_results": {"notes": ["At the level (+2/+1) the electron is localised on a single Tb (one with 4 S neighbours). Its energy is taken from the orbital that it fills, in the distorted cell with that orbital empty, since r²SCAN would spread it out, and moves with the conduction-band bottom from r²SCAN to HSE06. The level (+1/0) isn't given: a further electron may well be held like the one before it, but this method can't show how deeply. It isn't known whether the defect can turn negative.", "At a charge of +2, it has 4 S at 2.63 to 2.66 Å, where Na had 4 S at 2.81 to 2.86 Å and 3 K at 3.29 to 3.41 Å (of which 3 K are now 3.51 to 3.65 Å away). At a charge of +1 the defect has the localised electron. 52% of its orbital is on one Tb, with 20% in all on two K nearby. The Tb's 4 bonds to S, of 2.63 to 2.66 Å, lengthen by between 0.00 and 0.18 Å. The Tb moves 0.24 Å relative to those neighbours.", "At a charge of +1 the defect can capture a hole from the valence-band top, which frees 2.66 eV. The atoms then move, by 3.1 amu^½ Å in mass-weighted distance, and give 0.71 eV to phonons, so the emission peaks at 1.95 eV. Of that relaxation, 0.27 eV is the correction for the cell's size, mostly for the ions' polarisation beyond it. The motion and its forces are only those within the cell. By the forces that set off that motion, the phonons' mean energy is 26 meV, and so the Huang–Rhys factor is 27. That makes the band 0.32 eV wide at half its height in the cold, and 0.47 eV at 300 K. The two states' parabolas cross 1.3 eV up, which is the classical barrier to capture without light. Any error in HSE06's gap passes into these energies. Stiff modes rule the phonons' mean energy, so the Huang–Rhys factor is a lower bound. This isn't the light of a transition within Tb's own d or f shells, which wasn't calculated. The hole is taken from its band's edge, though by this method it first traps itself in this crystal, by 0.27 eV, which would lower the zero-phonon line by as much. In our tests in GaN, this method's emission peaks were 0.15 to 0.9 eV too low.", "These numbers aren't settled, and are only for information. With the Fermi level at the valence-band top, the formation energy came out at 2.36 eV or less at a charge of 0. A bound isn't a run's energy, but that of the next charge with a weakly bound carrier added.", "With the Fermi level less than 1.92 eV above the valence-band top its energy is below zero, so it would form until it had pushed the Fermi level back.", "Only the nearest neighbours are listed, so longer bonds may be left out. HSE06 often makes so wide a gap too narrow, by a few tenths of an eV or, in the widest, by over 2 eV, so levels may lie further from one edge or both than is given, and one just inside the true gap may be missed. The edges' error also passes into the formation energies of charged states, and of those with a shallow or localised carrier."]}, "run_times": {"this_property": ["Our DFT code, r²SCAN single point (12 atoms, 45 k-points): 6 s on 4 vCPUs (Intel Xeon Platinum 8488C).", "Our DFT code, HSE06 single point (12 atoms, 16 k-points): 25 s on 16 vCPUs (Intel Xeon).", "Our DFT code, r²SCAN single point with band energies (12 atoms, 72 k-points, bands at 4 k-points): 12 s on 4 vCPUs (Intel Xeon).", "Our DFT code, r²SCAN DFPT Γ-point phonons, permittivity and Born charges with their ground state (12 atoms, 45 k-points, further k-points of its own for the field's response): 42 s on 4 vCPUs (AMD EPYC 9R45).", "pydefect, finite-size charge corrections, 9 runs: 2 to 4 s each on 4 vCPUs, summing to 24 s.", "Its runs, timed or not, include those on the perfect crystal, and any on an element, but not those behind its hull of competing phases."]}}